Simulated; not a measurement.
{"formula": "W2C", "space_group": "Pbcn", "property": "dilute substitutional solute", "of": {"solute": "As"}, "method": {"name": "r²SCAN supercell, relaxed in a fixed cell and corrected for its strain", "program": "dft", "known_error": "In pure non-magnetic metals, plain r²SCAN missed 22 measured heats of solution by 0.13 eV on average and up to 0.5, 32 changes of volume by 0.6 Å³ and up to 3.8, with transition metals' the worst, and 18 bindings with a vacancy by 0.07 eV and up to 0.2, and all three heats at saturation were 0.3 to 0.7 eV too high; no compound was checked."}, "notes": ["One atom of As took the place of one of W or C in a supercell of 48 atoms that repeats every 9.3 Å, and the atoms were relaxed in the fixed cell. Each of two unlike sites was calculated.", "No site between the atoms was calculated. Each relaxation kept its starting symmetry, so a lower form with less would have been missed. Zero-point motion and the entropy of vibrations are left out.", "The values leave out spin–orbit coupling."], "values": {"replaces": "W", "heat_of_solution_from_its_element_eV": 3.75, "chemical_potential_of_the_replaced_atom_for_that_heat_from_its_element_eV": 0.0, "heat_of_solution_at_saturation_eV": 3.91, "change_of_volume_Å3_per_solute_atom": 3.8}, "structure": {"cell": {"a": 4.716, "b": 6.079, "c": 5.207}, "sites": [["W", "8d", 0.244, 0.1232, 0.0811], ["C", "4c", 0, 0.3788, 0.25]], "relaxed_in": "r²SCAN", "starting_structure": "a calculated one from the Materials Project"}, "ground_state": {"method": "r²SCAN", "program": "dft", "energy_above_hull_meV_per_atom": 110, "magnetic_order": "none"}, "notes_on_the_results": {"notes": ["Its heat of solution on W is 3.75 eV, counted from black As (space group Cmce, not its usual form). That is for the growth of the host that favours the solute most, with a chemical potential, counted from the element at 0 K, of 0.00 eV for W, in equilibrium with solid WC from the Materials Project. It would be 4.45 eV on C, in the growth that favours each. At saturation the heat on W is 3.91 eV, with chemical potentials, counted from the elements at 0 K, of −0.16 eV for As and 0.00 eV for W, in equilibrium with solid WC from the Materials Project and solid W₂As₃ from the Materials Project. The higher that is, the less dissolves. The host lies 110 meV per atom above its competing phases, which set the chemical potentials. Its own atoms' are on average that much higher, and one element's may be several times that, which would shift the heats.", "Relaxing moves the nearest atoms: 3 C by 0.07 Å outwards on average. By the cell's stress and the host's bulk modulus, each atom of As would swell the crystal by 3.8 Å³, or 31% of a mean atom's volume. For the fixed cell's strain, 0.02 eV has been taken off its energy there. No moment was put on the solute."]}, "run_times": {"this_property": ["Choice of a supercell: 2 s on 16 vCPUs (AMD EPYC).", "r²SCAN single point, 7 runs: from 10 s (12 atoms, 1,024 k-points) to 3.3 min (48 atoms, 256 k-points) on 16 vCPUs (AMD EPYC), summing to 8.1 min.", "r²SCAN relaxation in a fixed cell, 4 runs (48 atoms, 3×3×3 k-mesh): from 35 s (5 steps) to 87 s (8 steps) on 16 vCPUs (AMD EPYC), summing to 4.0 min.", "Together these used 3.2 vCPU-hours.", "Its runs, timed or not, include those on the perfect crystal, but not any shared ones behind its elements' energies and its competing phases."]}}